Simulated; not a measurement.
{"formula": "Ag3Cr(NH3)6(CN)6·2H2O", "space_group": "P-1", "property": "Bader charges", "method": {"name": "r²SCAN+rVV10, with Bader's analysis of the density", "program": "our DFT code", "known_error": "In our tests on over 100 crystals, our DFT code's and VASP's mean charges of an element differed by 0.01 e in the median, and by about 0.3 e at most, in perchlorates, where our DFT code's match a calculation with all the electrons."}, "notes": ["Sites are numbered by element in the order of the structure's list, and are given only where an element's atoms differ by 0.05 e or more.", "A Bader charge is not an oxidation state: in a salt it's usually smaller, and in an alloy it also counts how the atoms share the space.", "Our own script averages the atoms' charges, and gives any maximum of the density on a bond between two like atoms of a non-metal or metalloid to those atoms.", "The remaining notes are on the crystal's structure and ground state.", "Without a U, the gap in r²SCAN+rVV10 of a compound with moments on an open d shell can be several times too narrow.", "r²SCAN+rVV10 can choose the wrong magnetic order, or give one to a crystal that really has none."], "caution": "The crystal's structure or ground state is in some doubt; see the notes after the results.", "structure": {"cell": {"a": 6.945, "b": 7.824, "c": 8.831, "alpha": 88.46, "beta": 88.83, "gamma": 74.87}, "sites": [["Ag", "1a", 0, 0, 0], ["Ag", "2i", 0.4431, 0.8051, 0.9742], ["Cr", "1g", 0, 0.5, 0.5], ["C", "2i", 0.0883, 0.2167, 0.0622], ["C", "2i", 0.3846, 0.9349, 0.7686], ["C", "2i", 0.4654, 0.6737, 0.1798], ["O", "2i", 0.1551, 0.9798, 0.3758], ["N", "2i", 0.0138, 0.3514, 0.7007], ["N", "2i", 0.1487, 0.334, 0.1005], ["N", "2i", 0.1453, 0.6677, 0.6002], ["N", "2i", 0.2721, 0.3415, 0.429], ["N", "2i", 0.3458, 0.0041, 0.6508], ["N", "2i", 0.4765, 0.605, 0.299], ["H", "2i", 0.0627, 0.5726, 0.2137], ["H", "2i", 0.0516, 0.7879, 0.6276], ["H", "2i", 0.0433, 0.7555, 0.3105], ["H", "2i", 0.1563, 0.3016, 0.7369], ["H", "2i", 0.2507, 0.6937, 0.5277], ["H", "2i", 0.2576, 0.2889, 0.3267], ["H", "2i", 0.2199, 0.9883, 0.4721], ["H", "2i", 0.2194, 0.6135, 0.6954], ["H", "2i", 0.3342, 0.2393, 0.5015], ["H", "2i", 0.2643, 0.9555, 0.3032], ["H", "2i", 0.3724, 0.4153, 0.4106]], "relaxed_in": "r²SCAN+rVV10", "starting_structure": "a calculated one from the Materials Cloud three-dimensional crystals database, as copied in the data set Massive Atomic Diversity"}, "values": {"mean_charges_e": {"Ag": 0.47, "Cr": 1.77, "C": 0.81, "O": -1.22, "N": -1.33, "H": 0.47}, "charges_of_unlike_sites_e": {"N1": -1.21, "N2": -1.45, "N3": -1.2, "N4": -1.21, "N5": -1.47, "N6": -1.47, "H1": 0.47, "H2": 0.47, "H3": 0.45, "H4": 0.43, "H5": 0.42, "H6": 0.44, "H7": 0.62, "H8": 0.43, "H9": 0.45, "H10": 0.59, "H11": 0.45}, "mean_basin_volumes_Å3": {"Ag": 24.0, "Cr": 8.3, "C": 12.9, "O": 17.2, "N": 16.9, "H": 3.0}}, "ground_state": {"method": "r²SCAN+rVV10", "program": "our DFT code", "energy_above_hull_meV_per_atom": 151, "magnetic_order": "ferromagnetic", "kind_of_order_is_decided_in_this_method": false}, "notes_on_the_results": {"notes": ["The remaining notes are on the crystal's structure and ground state.", "The crystal's relaxation moved far from the starting structure.", "The magnetic order is undecided, since the lowest states are too close to rank with confidence."]}, "run_times": {"this_property": ["Our DFT code, r²SCAN+rVV10 single point with Bader charges (46 atoms, 96 k-points, spin-polarised): 79 s on 16 vCPUs (AMD EPYC)."]}}